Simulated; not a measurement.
{"material": "amorphous SiO₂/largely crystalline HfO₂ with an oxide layer of Ge", "family": "dipole layers between amorphous silica and largely crystalline hafnia", "design": {"dopant": "Ge", "codopant": null, "share": 50}, "added_cations_1e14_per_cm2": {"Ge": 7.26}, "method": "Learned potentials made this structure. NEP89 quenched the two films, and PET-MAD relaxed them, and then, with every mass set to 25 u, melted the middle of the stack at 5000 K, held it at 3200 K for 4.5 ps, cooled it to 1400 K in 9 ps and then to 100 K, and relaxed it. r²SCAN at 500 eV (PAW, Γ point, dipole correction) then relaxed it for up to 12 steps, towards 0.12 eV/Å. Atoms tagged 0 stayed where the potentials put them, and those tagged 2 moved as one body. The undoped stacks' and crystalline oxides' values were calculated beforehand in the DFT code, with the same PAW files. A threshold shift is the vacuum step of a blank, which is the same stack with a layer of HfO₂, less this stack's.", "check_against_measurements": "This method missed its check: for six elements, differences between mean shifts were 0.32 V off, where 0.25 was allowed and predicting no change gives 0.44. That supports a large change's direction, and not its size. The other quantities are unchecked. No measured shift was compared for Ge.", "limits": "There is no silicon channel, gate metal or fixed charge, and the layer was put at the interface by hand. The potentials have no explicit long-range electrostatics. PET-MAD's energies favour large dipoles more than r²SCAN's do, so it probably exaggerates differences between layers. The slab's free faces can set its gap. The melt's height is fixed by an assumed volume for each oxide, which the added thickness mostly repeats.", "note": "This is one small glass. Its step scatters from glass to glass by 0.6 to 1.2 V, depending on the layer, so only the mean of many is a prediction. A state's shares are as the DFT code divides it among the atoms, and another division would give other shares.", "zero_of_the_shifts": "The blank only adds HfO₂ to HfO₂, which should shift nothing, yet its vacuum step lies 0.26 ± 0.05 V from that of the stack with no layer, for an unknown cause. So the zero of these shifts is unsure by about that much, and those from the blank were mostly more negative than the measured ones.", "threshold_shift_of_all_cells_V": {"mean": 0.011, "standard_error": 0.078, "cells": 122, "mean_from_the_stack_with_no_layer": 0.277}, "left_out_of_the_mean_because": "the gap was under 0.2 eV", "r2SCAN": {"vacuum_step_hafnia_less_silica_eV": -1.317, "slab_gap_eV": 0.016, "highest_filled_state_shares": {"O": 0.93, "Si": 0.01, "Hf": 0.03, "Ge": 0.03}, "lowest_empty_state_shares": {"O": 0.86, "Si": 0.03, "Hf": 0.01, "Ge": 0.11}, "threshold_shift_V": -0.228, "largest_force_left_eV_per_angstrom": 0.102, "dopants": {"Ge": {"effective_coordination_number": 4.02, "oxygen_bond_angstrom": 1.779, "share_of_its_oxygens_on_Si": 0.37, "share_of_its_oxygens_on_Hf": 0.48}}, "Si_O_Si_bridges": 42, "oxygens_on_one_Si": 12, "O_O_bonds": 0}, "structure_from_the_learned_potentials": {"cell_angstrom": [10.5, 10.5, 29.0], "elements": "O Si Si Si O O O Si O O O O O O O Si O O Si Si O O Si O O Si O O Si O Si O Si O Si O O O Si O O O O O Si Si O O O Si O O O O Si O O Si O O O O O Si O Si O Si Si Si O O O O O Hf O Hf O O Hf Hf Hf Hf Hf O O O Hf O O O O Hf O Hf O O O O O O O O O O O O O Hf O Hf Hf O Hf Hf O O O O Hf Hf O O O Hf O O Hf O Hf Hf Hf O O O Hf O O O O Hf O O O O Ge O O Ge O O O Ge O Ge Ge Ge O O O O O O Ge O O Ge", "tags": "111010100110101011000100100011101000011111101111011010101000010100111010111121111111212121222221221212221222122122211111211122211122221122122121111111111111111111111111", "positions_angstrom": [[4.998, 5.69, 13.795], [6.774, 10.222, 10.012], [0.921, 7.059, 12.157], [6.634, 8.382, 7.354], [1.265, 5.12, 20.024], [3.826, 2.789, 8.669], [7.885, 0.506, 10.916], [9.465, 2.589, 8.122], [0.504, 2.255, 7.658], [0.953, 5.47, 12.175], [0.724, 7.586, 10.633], [0.215, 10.23, 7.616], [5.765, 9.645, 11.148], [9.564, 5.928, 5.935], [6.028, 1.045, 9.332], [0.152, 10.073, 5.98], [1.251, 3.144, 11.055], [7.098, 4.716, 11.268], [8.408, 1.641, 5.685], [4.251, 2.934, 7.13], [5.741, 6.997, 7.356], [3.84, 0.904, 10.565], [5.97, 5.375, 7.277], [7.142, 5.053, 6.213], [7.498, 6.688, 12.921], [5.689, 0.572, 5.947], [8.088, 7.968, 6.811], [10.138, 7.206, 8.245], [0.333, 1.897, 10.632], [3.331, 4.263, 15.297], [5.851, 4.729, 10.265], [8.391, 1.663, 7.32], [4.163, 4.303, 13.87], [6.766, 9.087, 8.796], [2.854, 0.858, 5.993], [1.548, 0.157, 5.321], [4.211, 0.313, 5.277], [1.255, 0.87, 9.805], [9.75, 7.466, 9.874], [4.848, 5.997, 10.458], [5.223, 3.27, 10.625], [10.136, 8.3, 18.209], [3.024, 4.111, 12.754], [4.683, 4.481, 6.83], [2.629, 9.022, 13.499], [4.166, 9.884, 11.079], [3.528, 9.936, 12.55], [9.554, 2.403, 9.728], [3.076, 2.492, 6.068], [9.422, 3.161, 13.823], [9.119, 6.188, 10.779], [6.43, 4.784, 8.713], [8.878, 8.758, 10.094], [9.149, 4.119, 7.726], [8.238, 5.562, 12.01], [2.651, 0.53, 7.603], [3.593, 8.677, 10.16], [9.586, 7.378, 6.712], [9.504, 0.503, 5.287], [8.792, 3.213, 5.286], [6.974, 1.133, 5.097], [5.187, 3.039, 13.704], [6.045, 9.573, 6.442], [4.757, 1.974, 9.786], [5.433, 1.809, 6.984], [8.686, 4.574, 6.232], [10.318, 0.99, 11.833], [8.77, 0.711, 12.228], [1.452, 3.978, 12.429], [1.196, 0.878, 8.237], [8.446, 2.061, 13.079], [10.424, 8.464, 5.814], [4.93, 0.068, 19.733], [5.076, 4.002, 17.466], [7.686, 3.476, 17.995], [8.362, 6.813, 18.64], [10.139, 1.342, 22.088], [3.147, 4.046, 19.791], [7.273, 5.348, 15.493], [8.274, 5.369, 20.052], [6.291, 9.528, 16.257], [9.941, 4.136, 19.748], [10.019, 9.552, 19.845], [6.66, 9.583, 19.775], [6.639, 5.121, 23.477], [8.34, 2.847, 20.343], [4.891, 9.073, 23.841], [4.958, 8.02, 20.23], [4.891, 7.705, 22.371], [3.494, 8.754, 14.8], [3.135, 3.87, 21.891], [6.639, 6.588, 22.082], [10.143, 3.87, 21.894], [10.139, 5.119, 23.48], [3.137, 1.341, 22.086], [8.634, 1.888, 17.066], [4.886, 3.823, 23.841], [1.392, 9.069, 23.843], [9.724, 9.234, 15.63], [10.138, 6.589, 22.086], [6.825, 8.309, 18.183], [1.391, 3.822, 23.853], [1.388, 1.012, 23.903], [8.389, 1.016, 23.902], [1.448, 10.465, 19.784], [8.386, 6.267, 23.9], [6.646, 3.868, 21.894], [4.89, 1.014, 23.895], [4.903, 2.806, 20.239], [4.89, 2.454, 22.37], [6.647, 9.118, 21.888], [1.23, 1.488, 18.428], [1.388, 7.704, 22.368], [1.388, 6.266, 23.901], [8.39, 7.706, 22.369], [1.341, 6.713, 18.691], [4.222, 1.696, 15.944], [10.02, 0.326, 17.89], [8.94, 4.569, 13.124], [1.244, 7.909, 20.29], [10.139, 10.366, 23.474], [3.322, 9.49, 19.87], [1.504, 2.596, 20.218], [6.61, 7.976, 15.112], [3.141, 6.59, 22.086], [6.642, 10.369, 23.473], [10.141, 9.118, 21.887], [8.35, 0.06, 20.029], [6.595, 3.988, 19.811], [8.472, 8.013, 20.24], [1.388, 2.457, 22.377], [8.391, 2.458, 22.375], [3.138, 10.366, 23.472], [8.394, 3.824, 23.852], [6.856, 2.703, 15.853], [3.032, 5.586, 18.414], [3.138, 5.118, 23.478], [6.643, 1.34, 22.083], [1.812, 0.01, 17.038], [4.891, 6.266, 23.903], [8.393, 9.072, 23.844], [4.807, 6.682, 18.569], [3.138, 9.118, 21.886], [6.678, 5.722, 18.109], [1.568, 7.886, 16.602], [2.691, 2.896, 17.953], [3.516, 6.958, 9.609], [6.197, 0.266, 14.645], [10.208, 2.8, 18.207], [6.685, 4.311, 16.747], [9.38, 2.724, 15.4], [4.44, 6.927, 16.611], [10.042, 5.728, 18.246], [3.746, 3.218, 16.609], [4.927, 5.262, 20.035], [0.451, 9.374, 16.886], [5.641, 1.847, 14.888], [10.111, 9.109, 13.919], [2.324, 7.625, 12.72], [3.092, 8.087, 18.499], [0.546, 3.216, 13.537], [7.341, 0.382, 17.304], [1.224, 9.787, 13.832], [8.774, 9.918, 13.196], [3.362, 8.324, 16.495], [10.245, 7.53, 13.196], [4.518, 9.588, 17.047], [6.5, 6.458, 14.327]]}, "structure_after_r2SCAN": {"cell_angstrom": [10.5, 10.5, 29.0], "elements": "O Si Si Si O O O Si O O O O O O O Si O O Si Si O O Si O O Si O O Si O Si O Si O Si O O O Si O O O O O Si Si O O O Si O O O O Si O O Si O O O O O Si O Si O Si Si Si O O O O O Hf O Hf O O Hf Hf Hf Hf Hf O O O Hf O O O O Hf O Hf O O O O O O O O O O O O O Hf O Hf Hf O Hf Hf O O O O Hf Hf O O O Hf O O Hf O Hf Hf Hf O O O Hf O O O O Hf O O O O Ge O O Ge O O O Ge O Ge Ge Ge O O O O O O Ge O O Ge", "tags": "111010100110101011000100100011101000011111101111011010101000010100111010111121111111212121222221221212221222122122211111211122211122221122122121111111111111111111111111", "positions_angstrom": [[4.806, 5.988, 13.788], [6.695, 10.24, 10.012], [0.754, 7.11, 12.234], [6.634, 8.382, 7.354], [1.15, 5.531, 20.127], [3.826, 2.789, 8.669], [7.811, 0.483, 10.929], [9.465, 2.589, 8.122], [0.504, 2.255, 7.658], [0.755, 5.527, 12.122], [0.587, 7.702, 10.704], [0.215, 10.23, 7.616], [5.668, 9.619, 11.104], [9.564, 5.928, 5.935], [5.973, 1.046, 9.322], [0.152, 10.073, 5.98], [1.192, 3.16, 11.089], [6.99, 4.786, 11.293], [8.408, 1.641, 5.685], [4.251, 2.934, 7.13], [5.741, 6.997, 7.356], [3.781, 0.894, 10.547], [5.97, 5.375, 7.277], [7.142, 5.053, 6.213], [7.355, 6.807, 12.883], [5.689, 0.572, 5.947], [8.088, 7.968, 6.811], [10.138, 7.206, 8.245], [0.293, 1.901, 10.642], [3.097, 4.596, 15.299], [5.808, 4.712, 10.237], [8.391, 1.663, 7.32], [3.98, 4.591, 13.902], [6.766, 9.087, 8.796], [2.854, 0.858, 5.993], [1.548, 0.157, 5.321], [4.211, 0.313, 5.277], [1.231, 0.886, 9.813], [9.696, 7.455, 9.839], [4.796, 5.999, 10.397], [5.19, 3.263, 10.635], [9.973, 8.665, 18.327], [2.884, 4.314, 12.752], [4.683, 4.481, 6.83], [2.488, 9.068, 13.503], [4.072, 9.874, 11.056], [3.42, 9.892, 12.51], [9.524, 2.404, 9.729], [3.076, 2.492, 6.068], [9.293, 3.272, 13.816], [8.994, 6.255, 10.758], [6.43, 4.784, 8.713], [8.848, 8.798, 9.978], [9.149, 4.119, 7.726], [8.116, 5.66, 12.021], [2.651, 0.53, 7.603], [3.506, 8.646, 10.135], [9.586, 7.378, 6.712], [9.504, 0.503, 5.287], [8.792, 3.213, 5.286], [6.974, 1.133, 5.097], [5.034, 3.35, 13.81], [6.045, 9.573, 6.442], [4.71, 1.972, 9.791], [5.433, 1.809, 6.984], [8.686, 4.574, 6.232], [10.24, 0.991, 11.826], [8.69, 0.77, 12.237], [1.325, 4.06, 12.427], [1.196, 0.878, 8.237], [8.374, 2.148, 13.041], [10.424, 8.464, 5.814], [4.7, 0.402, 19.784], [4.86, 4.402, 17.438], [7.458, 3.71, 18.071], [8.226, 7.15, 18.74], [9.977, 1.741, 22.185], [2.976, 4.444, 19.865], [7.084, 5.525, 15.474], [8.137, 5.724, 20.133], [6.151, 9.748, 16.205], [9.853, 4.471, 19.838], [9.793, 9.952, 19.946], [6.422, 9.899, 19.883], [6.477, 5.52, 23.574], [8.216, 3.221, 20.432], [4.728, 9.472, 23.938], [4.775, 8.375, 20.338], [4.728, 8.104, 22.468], [3.304, 8.884, 14.84], [2.973, 4.269, 21.988], [6.477, 6.988, 22.179], [9.98, 4.269, 21.991], [9.976, 5.518, 23.576], [2.975, 1.74, 22.182], [8.445, 2.152, 17.093], [4.724, 4.223, 23.938], [1.23, 9.468, 23.94], [9.61, 9.415, 15.675], [9.976, 6.988, 22.183], [6.554, 8.581, 18.298], [1.229, 4.222, 23.95], [1.226, 1.411, 24.0], [8.227, 1.415, 23.999], [1.23, 10.879, 19.869], [8.223, 6.666, 23.997], [6.484, 4.267, 21.99], [4.728, 1.413, 23.992], [4.74, 3.192, 20.305], [4.727, 2.854, 22.467], [6.484, 9.517, 21.985], [1.05, 1.86, 18.476], [1.226, 8.103, 22.465], [1.226, 6.665, 23.998], [8.228, 8.105, 22.466], [1.214, 7.096, 18.781], [3.984, 2.034, 16.003], [9.865, 0.665, 17.88], [8.809, 4.682, 13.137], [1.183, 8.326, 20.364], [9.977, 10.765, 23.571], [3.06, 9.844, 19.974], [1.286, 3.02, 20.268], [6.558, 8.176, 15.084], [2.979, 6.989, 22.183], [6.479, 10.769, 23.57], [9.979, 9.518, 21.984], [8.112, 0.43, 19.994], [6.522, 4.346, 19.898], [8.299, 8.39, 20.325], [1.226, 2.856, 22.474], [8.229, 2.858, 22.472], [2.976, 10.765, 23.57], [8.232, 4.223, 23.949], [6.659, 2.932, 15.947], [2.912, 5.99, 18.498], [2.976, 5.518, 23.574], [6.48, 1.74, 22.18], [1.664, 0.298, 17.138], [4.729, 6.665, 24.0], [8.23, 9.472, 23.941], [4.737, 7.066, 18.663], [2.976, 9.517, 21.983], [6.576, 6.017, 18.136], [1.4, 8.184, 16.711], [2.498, 3.288, 18.008], [3.302, 6.895, 9.909], [5.911, 0.519, 14.64], [10.007, 3.128, 18.277], [6.508, 4.583, 16.808], [9.208, 2.892, 15.4], [4.356, 7.338, 16.696], [9.916, 6.08, 18.361], [3.535, 3.579, 16.637], [4.817, 5.607, 20.091], [0.276, 9.686, 16.974], [5.429, 2.113, 14.979], [9.982, 9.195, 13.979], [2.18, 7.63, 12.78], [2.994, 8.486, 18.538], [0.42, 3.312, 13.545], [7.26, 0.562, 17.178], [1.086, 9.855, 13.767], [8.654, 9.997, 13.23], [3.172, 8.683, 16.581], [10.093, 7.591, 13.273], [4.367, 9.963, 16.967], [6.364, 6.654, 14.314]]}, "run_times": ["melt and quench of 2 cells with the learned potential PET-MAD, 64 runs (168 atoms): 2,081 to 5,471 s each on 4 vCPUs (AMD EPYC, Intel Xeon).", "r²SCAN relaxation, 127 runs (168 atoms): 105 to 749 s each on 16 vCPUs (AMD EPYC, Intel Xeon).", "HSE06 single point, 4 runs (168 atoms): 431 to 1,491 s each on 16 vCPUs (AMD EPYC, Intel Xeon)."]}